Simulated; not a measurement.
{"formula": "Ta3C2P", "space_group": "P6_3/mmc", "property": "electric field gradients and quadrupole couplings", "method": {"name": "r²SCAN", "program": "dft", "known_error": "In our tests on 74 crystals, 83 quadrupole couplings of various elements lay typically 10% from the measured ones, and within 25% four times in five, though small ones can be far off."}, "notes": ["Spin–orbit coupling is left out, which can move the gradients at and beside Ta. In our tests it moved some heavy elements' by next to nothing, and Bi's in Bi₂Se₃ by over half."], "caution": "Some of these results are doubtful; see the notes after them.", "values": {"sites": null}, "structure": {"cell": {"a": 3.2, "c": 16.989}, "sites": [["Ta", "2a", 0, 0, 0], ["Ta", "4f", "1/3", "2/3", 0.1482], ["C", "4f", "1/3", "2/3", 0.5747], ["P", "2b", 0, 0, 0.25]], "relaxed_in": "r²SCAN", "starting_structure": "a calculated one from the Open Quantum Materials Database"}, "ground_state": {"method": "r²SCAN", "program": "dft", "energy_above_hull_meV_per_atom": 57, "magnetic_order": "none"}, "notes_on_the_results": {"notes": ["The gradients are for atoms at rest. Vzz is the tensor's principal value of largest size, in 10²¹ V/m², and η its asymmetry. C_Q is the size of eQVzz/h, for ¹⁸¹Ta, which has spin 7/2 and Q = +3170 mb (Stone, IAEA, INDC(NDS)-0833, 2021). A site's number counts its element's sites in the structure's order. None is given as a value, since a gradient at Ta didn't settle.", "The gradient at Ta1 didn't settle, since its Vzz of about −0.26 changes by 0.10 on a coarser mesh of k-points.", "At Ta2, Vzz = −0.72 along c and η = 0, so ¹⁸¹Ta has C_Q = 55.5 MHz and its highest NQR line at 11.9 MHz.", "By Löwdin's projections, Ta2's d orbitals hold 4.01 electrons, and dxy + dx²−y² − (dxz + dyz)/2 − dz² is −0.01, with z along the axis of Vzz. These counts move charge from anions to cations, so they compare only between sites with like neighbours, and to about 0.03 electron. A positive imbalance makes Vzz more positive, but uneven p orbitals, which aren't counted, often outweigh it.", "Vzz at other sites: C −0.14, P +0.13. Vzz at P is unsure, since it changes much with the k-points.", "At another element's site that isn't called unsure, a coarser mesh of k-points may change the gradient by up to a quarter, or by 0.04 × 10²¹ V/m² where it is small."]}, "run_times": {"this_property": ["r²SCAN single point with electric field gradients (12 atoms, 1,600 k-points): 8 s on 16 vCPUs (AMD EPYC).", "r²SCAN single point with electric field gradients (12 atoms, 768 k-points): 10 s on 4 vCPUs (AMD EPYC).", "r²SCAN single point (12 atoms, 768 k-points): 20 s on 4 vCPUs (Intel Xeon).", "Together these used 4.1 vCPU-minutes."]}}